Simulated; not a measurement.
{"formula": "BaPt3Au2", "space_group": "P6/mmm", "property": "electric field gradients and quadrupole couplings", "method": {"name": "r²SCAN", "program": "dft", "known_error": "These runs use's own PAW data, which differ from the ground state's."}, "notes": ["The gradients are for atoms at rest. Vzz is the tensor's principal value of largest size. A coupling is the size of eQVzz/h, for the isotope's tabulated quadrupole moment Q (Stone, IAEA, INDC(NDS)-0833, 2021).", "Spin–orbit coupling is left out, which can move the gradients at and beside Pt and Au. In our tests it moved some heavy elements' by next to nothing, and Bi's in Bi₂Se₃ by over half.", "We haven't compared a gradient at Pt with measurement, so the known error doesn't cover it."], "caution": "Some of these results are doubtful; see the notes after them.", "structure": {"cell": {"a": 5.613, "c": 4.466}, "sites": [["Ba", "1a", 0, 0, 0], ["Pt", "3g", 0.5, 0, 0.5], ["Au", "2c", "1/3", "2/3", 0]], "relaxed_in": "r²SCAN", "starting_structure": "a calculated one from the Open Quantum Materials Database"}, "values": {"sites": {"Ba": {"Vzz_1e21_V_per_m2": 7.62, "asymmetry": 0.0, "isotope": "137Ba", "quadrupole_coupling_size_MHz": 43.5, "highest_NQR_line_MHz": 21.8}, "Pt": {"Vzz_1e21_V_per_m2": 21.2, "asymmetry": 0.78}, "Au": {"Vzz_1e21_V_per_m2": -32.2, "asymmetry": 0.0, "Vzz_axis": "along c", "isotope": "197Au", "quadrupole_coupling_size_MHz": 425, "highest_NQR_line_MHz": 213}}}, "ground_state": {"method": "r²SCAN", "program": "dft", "energy_above_hull_meV_per_atom": 3, "magnetic_order": "none"}, "notes_on_the_results": {"notes": ["By Löwdin's projections in the DFT code, Au's d orbitals hold 9.65 electrons, and dxy + dx²−y² − (dxz + dyz)/2 − dz² is +0.08, with z along the axis of Vzz. These counts move charge from anions to cations, so they compare only between sites with like neighbours, and to about 0.03 electron. A positive imbalance makes Vzz more positive, but uneven p orbitals, which aren't counted, often outweigh it.", "The gradient at Pt is what is left of large parts that cancel.", "The gradient at Au is less sure than the known error says. Those of linear gold(I) were 11 to 38% too small, and those of square-planar gold(III) up to 1.9 mm/s off, most of all where the measured one is near zero.", "At Ba and Pt, a coarser mesh of k-points may change the gradient by up to a quarter, or by 0.04 × 10²¹ V/m² where it is small."]}, "run_times": {"this_property": ["r²SCAN single point with electric field gradients (6 atoms, 4,050 k-points): 92 s on 4 vCPUs (Intel Xeon).", "r²SCAN single point with electric field gradients on a coarser k-mesh as a check (6 atoms, 2,016 k-points): 31 s on 4 vCPUs (Intel Xeon).", "r²SCAN single point (6 atoms, 891 k-points): 17 s on 4 vCPUs (AMD EPYC).", "Together these used 9.3 vCPU-minutes."]}}